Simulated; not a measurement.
{"formula": "Ca3Ga2Sn4", "space_group": "C2/m", "property": "Mössbauer parameters", "of": {"nucleus": "119Sn"}, "method": {"name": "r²SCAN", "program": "dft", "known_error": "In our tests its isomer shifts missed 27 measured ones by 0.12 mm/s on average, and its splittings were typically a quarter off, and too large for tin(II)."}, "notes": ["The parameters are for atoms at rest. Velocities are for the γ ray of 23.87 keV. The splitting has the sign of eQVzz, for the excited level's tabulated quadrupole moment Q of −132 mb (Stone, IAEA, INDC(NDS)-0833, 2021). A site's number counts its element's sites in the structure's order.", "The isomer shift is against CaSnO₃ or SnO₂, from the density at the nucleus by a straight line that is fitted to the measured shifts of 27 sites. How well it ranks similar crystals hasn't been tested.", "Spin–orbit coupling is left out, which can move the gradients at and beside Sn. In our tests it moved some heavy elements' by next to nothing, and Bi's in Bi₂Se₃ by over half."], "values": {"sites": {"Sn1": {"isomer_shift_mm_per_s": 2.04, "quadrupole_splitting_mm_per_s": -0.62, "Vzz_1e21_V_per_m2": 7.34, "asymmetry": 0.29, "Vzz_axis": "at 62° to its shortest bond (to Ga)"}, "Sn2": {"isomer_shift_mm_per_s": 2.06, "quadrupole_splitting_mm_per_s": 1.02, "Vzz_1e21_V_per_m2": -12.3, "asymmetry": 0.04, "Vzz_axis": "at 61° to its shortest bond (to Ga)"}}, "mean_isomer_shift_mm_per_s": 2.05}, "structure": {"cell": {"a": 12.475, "b": 4.421, "c": 9.332, "beta": 109.08}, "sites": [["Ca", "2a", 0, 0, 0], ["Ca", "4i", 0.3767, 0, 0.3144], ["Ga", "4i", 0.2921, 0, 0.6474], ["Sn", "4i", 0.0895, 0, 0.384], ["Sn", "4i", 0.3018, 0, 0.9476]], "relaxed_in": "r²SCAN", "starting_structure": "a calculated one from the Alexandria database"}, "ground_state": {"method": "r²SCAN", "program": "dft", "energy_above_hull_meV_per_atom": 76, "magnetic_order": "none"}, "notes_on_the_results": {"notes": ["By Löwdin's projections, Sn1's valence shell holds 1.37 s and 2.95 p electrons, of which the p orbital along the axis of Vzz holds 0.95 electrons, and the two across it 1.00 each on average; Sn2's valence shell holds 1.38 s and 2.95 p electrons, of which the p orbital along the axis of Vzz holds 1.16 electrons, and the two across it 0.90 each on average. These counts move charge from anions to cations, so they compare only between sites with like neighbours, and to about 0.03 electron. In our tests such counts followed large changes of a gradient, but not always those of about 10%. In a few test crystals an s electron was worth about +3.6 mm/s of shift, and a p electron −0.4."]}, "run_times": {"this_property": ["r²SCAN single point with electric field gradients, 2 runs (9 atoms): 19 s (768 k-points) and 37 s (1,920 k-points) on 16 vCPUs (AMD EPYC).", "r²SCAN single point (9 atoms, 400 k-points): 16 s on 16 vCPUs (AMD EPYC).", "Together these used 19 vCPU-minutes."]}}